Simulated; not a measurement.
{"formula": "PdSi64", "space_group": "R-3m", "property": "relaxed structure and formation energy", "method": {"name": "r²SCAN", "program": "dft", "known_error": "On alloys and other crystals with few anions or none in our tests, it missed measured formation enthalpies by 0.05 eV per atom and volumes by 1.5% on average. Its competing phases and elements may have used any of our builds. Put on one zero, their energies agreed within 0.13 meV per atom in nine of ten, but about one magnetic run in fifty ended in another state."}, "notes": ["A learned potential took the relaxation's first steps, and DFT finished it. No distortion of lower symmetry was looked for, except any that an order of spins or orbitals brings, so the crystal may be unstable against one.", "The hull is built from a list of measured and predicted phases of these elements, in the same method. Most of those were relaxed by a learned potential and then loosely by DFT, which in a few left the potential's cell as it was.", "In our tests the cohesive energies of 22 transition metals missed by 0.4 eV per atom on average, and a compound carries its elements' errors in proportion.", "A label such as Si1 counts that element's sites, in the structure's order.", "The formation energy is relative to fcc Pd (ferromagnetic in r²SCAN, unlike the real metal; the moments lower that metal by about 10 meV per Pd atom) and diamond Si.", "Our list of phases has no other structure of this formula, so none was compared.", "In an intermetallic compound, boride, carbide or silicide of a transition metal, the gap in r²SCAN can be too wide as well as too narrow."], "caution": "Some of these results are doubtful; see the notes after them.", "structure": {"cell": {"a": 15.459, "c": 18.898}, "sites": [["Pd", "3a", 0, 0, 0], ["Si", "6c", 0, 0, 0.1846], ["Si", "6c", 0, 0, 0.3102], ["Si", "18h", 0.0829, 0.9171, 0.3534], ["Si", "18h", 0.0829, 0.9171, 0.4784], ["Si", "18h", 0.0845, 0.9155, 0.8539], ["Si", "18h", 0.0882, 0.9118, 0.9784], ["Si", "18h", 0.1646, 0.8354, 0.6431], ["Si", "18h", 0.1665, 0.8335, 0.5186], ["Si", "36i", 0.0004, 0.25, 0.3131], ["Si", "36i", 0.0003, 0.2505, 0.8117]], "relaxed_in": "r²SCAN", "before_relaxation": {"source": "a calculated one from the Open Quantum Materials Database", "space_group": "R-3m", "cell": {"a": 15.516, "c": 18.976}, "sites": [["Pd", "3a", 0, 0, 0], ["Si", "6c", 0, 0, 0.1841], ["Si", "6c", 0, 0, 0.3097], ["Si", "18h", 0.0828, 0.9172, 0.3533], ["Si", "18h", 0.0829, 0.9171, 0.4782], ["Si", "18h", 0.0845, 0.9155, 0.8542], ["Si", "18h", 0.0885, 0.9115, 0.9786], ["Si", "18h", 0.1644, 0.8356, 0.6425], ["Si", "18h", 0.1665, 0.8335, 0.5182], ["Si", "36i", 0.0003, 0.2499, 0.3131], ["Si", "36i", 0.0005, 0.2506, 0.8116]]}}, "values": {"formation_energy_eV_per_atom": 0.013, "energy_above_hull_meV_per_atom": 29, "cohesive_energy_eV_per_atom": 4.65, "band_gap_eV": 0.58, "density_g_per_cm3": 2.42, "volume_Å3_per_atom": 20.06, "magnetic_order": "none", "dimensions_of_bonding": 3, "is_polar": false, "nearest_neighbours_Å": {"Si–Si": 2.32, "Pd–Si": 2.4}, "neighbours": {"Pd": "6 Si at 2.40 Å", "Si1, Si2, Si3, Si4, Si5, Si8, Si9 and Si10": "4 Si at 2.35 to 2.38 Å [tetrahedron]", "Si6": "4 Si (1 at 2.32, 1 at 2.36 and 2 at 2.50 Å) and 1 Pd at 2.40 Å", "Si7": "4 Si (1 at 2.32, 1 at 2.35 and 2 at 2.36 Å) [tetrahedron]"}, "lowest_mixture_of_other_formulas": [{"formula": "Si", "share_of_atoms": 0.977}, {"formula": "Pd2Si", "space_group": "P-62m", "share_of_atoms": 0.023, "formation_energy_eV_per_atom": -0.683, "structure_is_from": "the Materials Project"}], "energy_above_that_mixture_meV_per_atom": 29}, "notes_on_the_results": {"notes": ["No moments survive from a start with parallel spins.", "Whether the band gap is direct is left open, since the calculated cell is nearly 32 copies of a smaller one, whose bands it folds together."]}, "run_times": {"relaxation_and_ground_state": ["The learned potential PET-MAD, first guess at the structure, which DFT may not use (65 atoms): 11 s on 4 vCPUs (Intel Xeon).", "r²SCAN single point, 3 runs (65 atoms): from 14 s (3×3×3 k-mesh, spin-polarised) to 32 s (32 k-points, spin-polarised) on 16 vCPUs (AMD EPYC), summing to 65 s.", "r²SCAN relaxation (65 atoms, 3×3×3 k-mesh, 6 steps): 26 s on 16 vCPUs (AMD EPYC).", "r²SCAN single point with band energies, 2 runs (65 atoms, 3×3×3 k-mesh): 26 s (bands at 21 k-points) and 32 s (bands at 27 k-points) on 16 vCPUs (AMD EPYC).", "Together these used 40 vCPU-minutes."]}}